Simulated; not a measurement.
{"formula": "MgTi2Pd3", "space_group": "P4/mmm", "property": "altermagnetism and spin splitting", "method": {"name": "r²SCAN", "program": "dft", "known_error": "Its classing of a given order agreed with a second analysis for all 137 antiferromagnets in our tests, so it is as sure as the calculated order and structure."}, "notes": ["The remaining notes are on the crystal's structure and ground state.", "r²SCAN can give a metal moments that are too large, or that the real one lacks, and can choose the wrong order."], "caution": "The crystal's structure or ground state is in some doubt; see the notes after the results.", "structure": {"cell": {"a": 2.896, "c": 11.119}, "sites": [["Mg", "1a", 0, 0, 0], ["Ti", "2g", 0, 0, 0.3311], ["Pd", "1d", 0.5, 0.5, 0.5], ["Pd", "2h", 0.5, 0.5, 0.1672]], "relaxed_in": "r²SCAN", "starting_structure": "a calculated one from the Alexandria database"}, "values": {"is_altermagnet": false, "largest_spin_moment_within_a_sphere_μB": 0.62}, "ground_state": {"method": "r²SCAN", "program": "dft", "energy_above_hull_meV_per_atom": 12, "magnetic_order": "antiferromagnetic", "kind_of_order_is_decided_in_this_method": false}, "notes_on_the_results": {"notes": ["In the calculated order, spins are parallel out to 2.90 Å, and opposed in all of the Ti–Ti pairs at 3.76 Å and in none at 4.10 Å. The real crystal's pattern can be another.", "It isn't an altermagnet, since a translation takes one spin's atoms to the other's, which makes the two spins' bands the same at every k-point. None of the orders that were searched is one.", "The remaining notes are on the crystal's structure and ground state.", "The magnetic order is undecided, since the lowest states are too close to rank with confidence."]}}